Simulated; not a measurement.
{"formula": "Y2O2(O2)", "space_group": "C2/m", "property": "large polarons", "method": {"name": "r²SCAN, by Fröhlich's model and Feynman's solution of it, from the band masses, the Born charges and the vibrations at Γ", "program": "dft", "known_error": "In our tests on six simple semiconductors and halides, the electrons' coupling lay within 20% of the value that follows from measurements in five (listed by Devreese, arXiv:cond-mat/0004497) and was half of it in CuCl (whose measured phonon we took from memory), and holes, edges of d or f bands and compounds of Pb, Bi or Po weren't tested."}, "notes": ["Masses are in electron masses, at the polar phonons' energy from each band edge, and α is the Fröhlich coupling. The model leaves out short-range forces, which can trap a carrier whatever its α.", "Here k is in the reciprocal vectors of the cell that is given.", "The remaining notes are on the crystal's structure and ground state.", "The gap in r²SCAN is typically 20 to 30% too narrow, by our tests."], "structure": {"cell": {"a": 6.699, "b": 3.751, "c": 6.188, "beta": 96.78}, "sites": [["Y", "4i", 0.1875, 0, 0.2294], ["O", "4i", 0.1476, 0, 0.8546], ["O", "4i", 0.4104, 0, 0.5589]], "relaxed_in": "r²SCAN", "starting_structure": "a calculated one from the Open Quantum Materials Database"}, "values": {"electron_frohlich_coupling": 3.14, "electron_polaron_binding_meV": 220, "electron_polaron_mass_m_e": 3.1, "hole_frohlich_coupling": null, "hole_polaron_binding_meV": null, "hole_polaron_mass_m_e": null, "mean_longitudinal_polar_phonon_meV": 67}, "ground_state": {"method": "r²SCAN", "program": "dft", "energy_above_hull_meV_per_atom": 1, "magnetic_order": "none"}, "notes_on_the_results": {"notes": ["ε∞ is 3.88 and ε₀ is 11.6, and 1/ε∞ − 1/ε₀, as a mean over directions, is 0.172. The longitudinal polar modes that screen most lie between 46 and 73 meV.", "Electrons, at the zone-boundary point k = (0, 0, 0.5): the conductivity mass is 1.3, and α uses ⟨√m⟩² = 1.6. Summed over the polar modes, α is 3.14, and with a mean phonon of 67 meV the length √(ħ/2mω) is 6.0 Å. The polaron is bound by 220 meV, and its mass is 3.1. With the band's anisotropy, the coupling is taken to add to the polaron's mass as α = 3.87 would in a round band. By direction and band, the masses run from about 0.64 to 6.2 or more, so one mass stands for them only roughly. So heavy a carrier, with so short a length, may really be a small polaron, which this model doesn't describe. Another valley, 0.09 eV further from the gap, is left out.", "Holes, at the zone-boundary point k = (0.5, 0.5, −0.5): the conductivity mass is 1.9, and α uses ⟨√m⟩² = 2.2. Summed over the polar modes, α is 3.70, and with a mean phonon of 67 meV the length √(ħ/2mω) is 5.0 Å. The polaron is bound by 261 meV, and its mass is 6.0. With the band's anisotropy, the coupling is taken to add to the polaron's mass as α = 4.63 would in a round band. By direction and band, the masses run from about 0.96 to 8.6 or more, so one mass stands for them only roughly. So heavy a carrier, with so short a length, may really be a small polaron, which this model doesn't describe. None of these numbers for the holes counts as a value, since in r²SCAN another valley, or a flat stretch of the band, lies within 0.05 eV of their edge, and the model leaves that out."]}, "run_times": {"this_property": ["r²SCAN DFPT Γ-point phonons, permittivity and Born charges with their ground state (6 atoms, 120 k-points, 288-point k-mesh for the field's response in a reduced basis): 82 s on 16 vCPUs (Intel Xeon).", "r²SCAN single point with band energies, 8 runs (6 atoms, 120 k-points): from 2 s (bands at 15 k-points) to 9 s (bands at 105 k-points) on 4 vCPUs, summing to 43 s.", "Together these used 25 vCPU-minutes."]}}